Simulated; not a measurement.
{"formula": "MoMnRuAl", "space_group": "F-43m", "property": "magnetic ground state among collinear orders", "method": {"name": "r²SCAN", "program": "dft", "known_error": "On metals of V to Ni other than oxides and halides in our tests, it told rightly whether a magnet has a net moment or is an antiferromagnet in 82 of 96, made strong magnets' net moments 14% too large on average, and gave moments to 13 of 22 that have no magnetic order. Its competing phases and elements may have used any of our builds. Put on one zero, their energies agreed within 0.13 meV per atom in nine of ten, but about one magnetic run in fifty ended in another state."}, "notes": ["The moments are spins alone, and a site's is that within a sphere whose radius is about 0.4 of its atom's shortest bond.", "Plain r²SCAN's moments in the antiferromagnetic metals that we tested were about right where the measured ones are large, but 1 to 2 μB too high where those are about 2 μB or less. Plain r²SCAN also gives moments, small or large, to many metals that have no magnetic order."], "caution": "Some of these results are doubtful; see the notes after them.", "structure": {"cell": {"a": 6.089}, "sites": [["Mo", "4a", 0, 0, 0], ["Mn", "4c", 0.25, 0.25, 0.25], ["Ru", "4d", 0.75, 0.75, 0.75], ["Al", "4b", 0.5, 0.5, 0.5]], "relaxed_in": "r²SCAN", "starting_structure": "a calculated one from the Open Quantum Materials Database"}, "values": {"magnetic_order": "antiferromagnetic", "kind_of_order_is_decided_in_this_method": true, "net_moment_μB_per_formula_unit": 0.0, "site_moments_μB": {"Mn": [3.3, -3.3], "Ru": [0.25, -0.25]}, "list_of_orders": [{"order": "the ground state's order (spins opposed in 2/3 of the Mn–Mn pairs at 4.31 Å)", "energy_meV_per_magnetic_atom": -327}, {"order": "spins opposed in half of the Mn–Mn pairs at 4.31 Å", "energy_meV_per_magnetic_atom": -207}, {"order": "parallel spins", "energy_meV_per_magnetic_atom": 0}]}, "ground_state": {"method": "r²SCAN", "program": "dft", "energy_above_hull_meV_per_atom": 165}, "notes_on_the_results": {"notes": ["By their coarse meshes of k-points, the list's energies can be several meV off.", "Spins are opposed in 2/3 of the Mn–Mn pairs at 4.31 Å and in none at 6.09 Å. The spins form alternating (100) layers, 3.0 Å apart.", "This is the lowest state found from eight collinear starts. The list's distances and energies, per Mn, are from rougher runs with fewer k-points, on one structure close to the final one. With the two compared states relaxed and with the full k-points, this state lies 311 meV per Mn below parallel spins."]}}